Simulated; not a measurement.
{"formula": "VO2", "space_group": "Pca2_1", "property": "band gap", "method": {"name": "HSE06, without phonons or spin–orbit coupling", "program": "dft", "known_error": "In our tests on seven magnetic oxides of Ti or V, HSE06's gap was 0.9 to 2.2 eV wider than the measured one."}, "notes": ["The least direct gap is taken within one spin.", "HSE06's band edges were sought on its k-mesh, at points where the ground state's bands lie at or near their edges, and where its own levels pointed to a narrower gap. So a place that symmetry doesn't fix is usually taken from those bands, and is only rough.", "HSE06 can hold up moments and open a false gap in a compound that is really a metal, as many with one d electron or a mixed valence are.", "Coordinates of k are in the reciprocal axes of the conventional cell.", "The remaining notes are on the crystal's structure and ground state.", "r²SCAN+U can choose the wrong magnetic order, or give one to a crystal that really has none.", "A U can give moments to a compound with one d electron that really has none, as it does the metal SrVO₃, and VO₂, whose ions really pair.", "With a U, an order of the d orbitals can distort a crystal far more than it really does."], "structure": {"cell": {"a": 5.36, "b": 4.473, "c": 4.896}, "sites": [["V", "4a", 0.0823, 0.249, 0], ["O", "4a", 0.1143, 0.479, 0.3475], ["O", "4a", 0.1305, 0.0269, 0.6713]], "relaxed_in": "r²SCAN+U (U = 1 eV on V)", "starting_structure": "a calculated one from the Open Quantum Materials Database"}, "values": {"band_gap_eV": 2.06, "gap_type": "indirect", "valence_top_at": "near k = (0, 0.25, 0)", "conduction_bottom_at": "near k = (0.45, 0.5, 0)", "least_direct_gap_eV": 2.14, "least_direct_gap_at": "near k = (0, 0.24, 0)", "sizes_of_the_largest_moments_within_atomic_spheres_μB": {"V": 0.81}}, "measured": ["Measured on VO2 (monoclinic, P21/c): band gap 0.7 eV (low-temperature semiconducting phase).", "Measured on VO2 (monoclinic M1, P21/c): optical gap 0.6 eV (insulating phase).", "Measured on VO2 (monoclinic M1, P21/c): optical gap 0.6 eV."], "ground_state": {"method": "r²SCAN+U", "program": "dft", "energy_above_hull_meV_per_atom": 0, "band_gap_eV": 0.59, "magnetic_order": "ferromagnetic"}, "notes_on_the_results": {"notes": ["Both edges belong to the majority spin.", "The remaining notes are on the crystal's structure and ground state.", "The crystal's relaxation began in space group Pbcn with 12 atoms in the primitive cell, and didn't keep that symmetry."]}, "run_times": {"this_property": ["HSE06 single point with band energies (12 atoms, 64 k-points, bands at 4 k-points, spin-polarised): 36 s on 16 vCPUs (AMD EPYC)."]}}